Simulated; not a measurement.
{"formula": "La4ZrP5", "space_group": "I4", "property": "Bader charges", "method": {"name": "r²SCAN+rVV10, with Bader's analysis of the density", "program": "our DFT code", "known_error": "In our tests on over 100 crystals, our DFT code's and VASP's mean charges of an element differed by 0.01 e in the median, and by about 0.3 e at most, in perchlorates, where our DFT code's match a calculation with all the electrons."}, "notes": ["A Bader charge is not an oxidation state: in a salt it's usually smaller, and in an alloy it also counts how the atoms share the space.", "Our own script averages the atoms' charges, and gives any maximum of the density on a bond between two like atoms of a non-metal or metalloid to those atoms.", "Electrons between the atoms, as in an electride, count as an atom's unless the density has a maximum there."], "values": {"mean_charges_e": {"La": 1.65, "Zr": 1.87, "P": -1.7}, "mean_basin_volumes_Å3": {"La": 21.8, "Zr": 15.5, "P": 30.4}}, "structure": {"cell": {"a": 9.275, "c": 5.919}, "sites": [["La", "8c", 0.0966, 0.2996, 0], ["Zr", "2a", 0, 0, 0.4827], ["P", "2a", 0, 0, 0.0172], ["P", "8c", 0.0937, 0.28, 0.4992]], "relaxed_in": "r²SCAN+rVV10", "starting_structure": "a calculated one from the Alexandria database"}, "ground_state": {"method": "r²SCAN+rVV10", "program": "our DFT code", "energy_above_hull_meV_per_atom": 61, "magnetic_order": "none"}, "run_times": {"this_property": ["Our DFT code, r²SCAN+rVV10 single point with Bader charges (10 atoms, 360 k-points): 20 s on 16 vCPUs (AMD EPYC)."]}}